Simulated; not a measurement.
{"material": "amorphous Ta₂O₅ on 4H-SiC", "family": "amorphous insulators on GaN and silicon carbide", "design": {"channel": "4H-SiC", "host": "Ta", "guest": "Ta", "share": 0.1, "nitrogen": 0}, "what": "one periodic stack of amorphous Ta₂O₅ and 4H-SiC(0001), with two interfaces", "formula": "Ta26C120H24O77Si120", "method": "Quenched from the melt with the learned potential PET-MAD, and partly relaxed in r²SCAN with the channel's inner planes held. The barriers use this stack's line-up, HSE06 edges for the channel, and dielectric-dependent PBE0 edges for the vibrating glass. The channel is two mirrored halves, whose backs are capped with hydrogen and face each other across a gap.", "check_against_measurements": {"summary": "Barriers for holes were compared with 18 photoemission values from three groups, mostly of simple oxides on GaN. A change of insulator within one group's values was 0.63 eV off, against 1.03 eV for predicting no change, but among the metal oxides alone it was hardly better than predicting no change. Barriers for electrons failed the same check (1.6 eV off, no better than no change), and oxynitrides, the interface's own dipole and the other properties are unchecked.", "properties": {"barrier for holes": {"bar": "missed, with an error in a change of 0.63 eV, where 0.5 was allowed and predicting no change gives 1.03", "least_change_taken_as_resolved": "0.65 eV"}}, "failed": {"barrier for electrons": "an error in a change of 1.63 eV, against a bar of 0.50 and 1.60 for predicting no change"}}, "caveats": ["The hybrid's gaps of these glasses can miss those of real films by about 2 eV either way. Silica's is 9.9 eV against a measured 8.9 (Afanas'ev and Stesmans, 2000), and MgO's barriers on GaN are 2.3 eV for holes and 0.1 for electrons, against a measured 1.2 and 2.8 (Supardan and colleagues, 2019)."], "caution": "Some of these results are doubtful; see the notes after them.", "quench_ps": 13.8, "barriers_ev": {"electrons": 0.357, "holes": 2.185}, "r2scan_gap_at_one_k_point_ev": 2.474, "largest_force_left_ev_angstrom": 0.061, "structure_from_learned_potential": {"lattice_angstrom": [[9.228, 5.328, 0.0], [-9.228, 5.328, 0.0], [0.0, 0.0, 44.497]], "sites_fractional": [["Si", 0.0007, 0.5035, 0.6153], ["Si", 0.166, 0.8374, 0.6171], ["Si", 0.002, 0.002, 0.6168], ["Si", 0.1684, 0.3379, 0.6151], ["Si", 0.3321, 0.666, 0.6141], ["Si", 0.3324, 0.169, 0.6164], ["Si", 0.5026, 0.5011, 0.6158], ["Si", 0.6648, 0.8328, 0.615], ["Si", 0.4976, 0.9998, 0.6153], ["Si", 0.6694, 0.3383, 0.6164], ["Si", 0.832, 0.669, 0.6157], ["Si", 0.835, 0.1748, 0.6178], ["C", 0.1673, 0.6708, 0.6021], ["C", 0.3327, 0.0019, 0.602], ["C", 0.1663, 0.1696, 0.6019], ["C", 0.3358, 0.5016, 0.6012], ["C", 0.499, 0.834, 0.6011], ["C", 0.5008, 0.3338, 0.6022], ["C", 0.6664, 0.6686, 0.6011], ["C", 0.8337, 0.0038, 0.604], ["C", 0.6659, 0.1684, 0.6028], ["C", 0.8341, 0.5031, 0.6013], ["C", 0.9996, 0.835, 0.602], ["C", 0.0009, 0.3361, 0.6015], ["Si", 0.1664, 0.6677, 0.5594], ["Si", 0.3331, 0.0003, 0.5595], ["Si", 0.1665, 0.167, 0.5595], ["Si", 0.3339, 0.5001, 0.559], ["Si", 0.4998, 0.8334, 0.5589], ["Si", 0.5002, 0.3331, 0.5596], ["Si", 0.6666, 0.6669, 0.5591], ["Si", 0.8337, 0.0011, 0.5602], ["Si", 0.6666, 0.1672, 0.5598], ["Si", 0.8334, 0.5005, 0.5593], ["Si", 1.0, 0.8335, 0.5596], ["Si", 0.9998, 0.3334, 0.5593], ["C", 0.1667, 0.5, 0.5453], ["C", 0.3333, 0.8333, 0.5453], ["C", 0.1667, 1.0, 0.5453], ["C", 0.3333, 0.3333, 0.5453], ["C", 0.5, 0.6667, 0.5453], ["C", 0.5, 0.1667, 0.5453], ["C", 0.6667, 0.5, 0.5453], ["C", 0.8333, 0.8333, 0.5453], ["C", 0.6667, 1.0, 0.5453], ["C", 0.8333, 0.3333, 0.5453], ["C", 0.0, 0.6667, 0.5453], ["C", 0.0, 0.1667, 0.5453], ["Si", 0.1667, 0.5, 0.5027], ["Si", 0.3333, 0.8333, 0.5027], ["Si", 0.1667, 1.0, 0.5027], ["Si", 0.3333, 0.3333, 0.5027], ["Si", 0.5, 0.6667, 0.5027], ["Si", 0.5, 0.1667, 0.5027], ["Si", 0.6667, 0.5, 0.5027], ["Si", 0.8333, 0.8333, 0.5027], ["Si", 0.6667, 1.0, 0.5027], ["Si", 0.8333, 0.3333, 0.5027], ["Si", 0.0, 0.6667, 0.5027], ["Si", 0.0, 0.1667, 0.5027], ["C", 0.1667, 0.6667, 0.4885], ["C", 0.3333, 0.0, 0.4885], ["C", 0.1667, 0.1667, 0.4885], ["C", 0.3333, 0.5, 0.4885], ["C", 0.5, 0.8333, 0.4885], ["C", 0.5, 0.3333, 0.4885], ["C", 0.6667, 0.6667, 0.4885], ["C", 0.8333, 0.0, 0.4885], ["C", 0.6667, 0.1667, 0.4885], ["C", 0.8333, 0.5, 0.4885], ["C", 0.0, 0.8333, 0.4885], ["C", 0.0, 0.3333, 0.4885], ["Si", 0.1667, 0.6667, 0.4461], ["Si", 0.3333, 0.0, 0.4461], ["Si", 0.1667, 0.1667, 0.4461], ["Si", 0.3333, 0.5, 0.4461], ["Si", 0.5, 0.8333, 0.4461], ["Si", 0.5, 0.3333, 0.4461], ["Si", 0.6667, 0.6667, 0.4461], ["Si", 0.8333, 0.0, 0.4461], ["Si", 0.6667, 0.1667, 0.4461], ["Si", 0.8333, 0.5, 0.4461], ["Si", 0.0, 0.8333, 0.4461], ["Si", 0.0, 0.3333, 0.4461], ["C", 1.0, 0.5, 0.4321], ["C", 0.1667, 0.8333, 0.4321], ["C", 0.0, 0.0, 0.4321], ["C", 0.1667, 0.3333, 0.4321], ["C", 0.3333, 0.6667, 0.4321], ["C", 0.3333, 0.1667, 0.4321], ["C", 0.5, 0.5, 0.4321], ["C", 0.6667, 0.8333, 0.4321], ["C", 0.5, 1.0, 0.4321], ["C", 0.6667, 0.3333, 0.4321], ["C", 0.8333, 0.6667, 0.4321], ["C", 0.8333, 0.1667, 0.4321], ["Si", 1.0, 0.5, 0.3895], ["Si", 0.1667, 0.8333, 0.3895], ["Si", 0.0, 0.0, 0.3895], ["Si", 0.1667, 0.3333, 0.3895], ["Si", 0.3333, 0.6667, 0.3895], ["Si", 0.3333, 0.1667, 0.3895], ["Si", 0.5, 0.5, 0.3895], ["Si", 0.6667, 0.8333, 0.3895], ["Si", 0.5, 1.0, 0.3895], ["Si", 0.6667, 0.3333, 0.3895], ["Si", 0.8333, 0.6667, 0.3895], ["Si", 0.8333, 0.1667, 0.3895], ["C", 0.1667, 0.6667, 0.3754], ["C", 0.3333, 0.0, 0.3754], ["C", 0.1667, 0.1667, 0.3754], ["C", 0.3333, 0.5, 0.3754], ["C", 0.5, 0.8333, 0.3754], ["C", 0.5, 0.3333, 0.3754], ["C", 0.6667, 0.6667, 0.3754], ["C", 0.8333, 0.0, 0.3754], ["C", 0.6667, 0.1667, 0.3754], ["C", 0.8333, 0.5, 0.3754], ["C", 0.0, 0.8333, 0.3754], ["C", 0.0, 0.3333, 0.3754], ["H", 0.1667, 0.6667, 0.3513], ["H", 0.3333, 0.0, 0.3513], ["H", 0.1667, 0.1667, 0.3513], ["H", 0.3333, 0.5, 0.3513], ["H", 0.5, 0.8333, 0.3513], ["H", 0.5, 0.3333, 0.3513], ["H", 0.6667, 0.6667, 0.3513], ["H", 0.8333, 0.0, 0.3513], ["H", 0.6667, 0.1667, 0.3513], ["H", 0.8333, 0.5, 0.3513], ["H", 0.0, 0.8333, 0.3513], ["H", 0.0, 0.3333, 0.3513], ["Si", 0.0006, 0.5028, 0.0003], ["Si", 0.1672, 0.837, 0.0015], ["Si", 0.9982, 0.0035, 0.0006], ["Si", 0.164, 0.3375, 0.9994], ["Si", 0.3331, 0.6664, 0.0], ["Si", 0.3365, 0.1697, 0.9988], ["Si", 0.5001, 0.5024, 0.0013], ["Si", 0.6643, 0.8328, 0.0005], ["Si", 0.4999, 0.0039, 0.9998], ["Si", 0.6659, 0.3349, 0.9995], ["Si", 0.8341, 0.6746, 0.9989], ["Si", 0.8322, 0.1704, 0.001], ["C", 0.1674, 0.669, 0.0139], ["C", 0.3337, 0.003, 0.0144], ["C", 0.168, 0.1705, 0.0125], ["C", 0.3315, 0.5003, 0.0145], ["C", 0.4987, 0.8354, 0.0136], ["C", 0.5004, 0.3354, 0.0141], ["C", 0.6671, 0.6689, 0.0149], ["C", 0.8305, 0.0019, 0.0142], ["C", 0.6663, 0.1691, 0.0145], ["C", 0.8331, 0.5046, 0.0126], ["C", 0.0006, 0.8374, 0.0145], ["C", 0.9988, 0.3356, 0.015], ["Si", 0.1669, 0.6668, 0.0565], ["Si", 0.3335, 0.0008, 0.0566], ["Si", 0.1673, 0.1676, 0.0559], ["Si", 0.3327, 0.4998, 0.0567], ["Si", 0.4998, 0.8337, 0.0563], ["Si", 0.5, 0.3334, 0.0564], ["Si", 0.667, 0.667, 0.0568], ["Si", 0.8326, 0.0002, 0.0566], ["Si", 0.6666, 0.1671, 0.0566], ["Si", 0.833, 0.5008, 0.0559], ["Si", 0.9999, 0.8339, 0.0567], ["Si", 0.9998, 0.3337, 0.0568], ["C", 0.1667, 0.5, 0.0706], ["C", 0.3333, 0.8333, 0.0706], ["C", 0.1667, 1.0, 0.0706], ["C", 0.3333, 0.3333, 0.0706], ["C", 0.5, 0.6667, 0.0706], ["C", 0.5, 0.1667, 0.0706], ["C", 0.6667, 0.5, 0.0706], ["C", 0.8333, 0.8333, 0.0706], ["C", 0.6667, 1.0, 0.0706], ["C", 0.8333, 0.3333, 0.0706], ["C", 0.0, 0.6667, 0.0706], ["C", 0.0, 0.1667, 0.0706], ["Si", 0.1667, 0.5, 0.1132], ["Si", 0.3333, 0.8333, 0.1132], ["Si", 0.1667, 1.0, 0.1132], ["Si", 0.3333, 0.3333, 0.1132], ["Si", 0.5, 0.6667, 0.1132], ["Si", 0.5, 0.1667, 0.1132], ["Si", 0.6667, 0.5, 0.1132], ["Si", 0.8333, 0.8333, 0.1132], ["Si", 0.6667, 1.0, 0.1132], ["Si", 0.8333, 0.3333, 0.1132], ["Si", 0.0, 0.6667, 0.1132], ["Si", 0.0, 0.1667, 0.1132], ["C", 0.1667, 0.6667, 0.1273], ["C", 0.3333, 0.0, 0.1273], ["C", 0.1667, 0.1667, 0.1273], ["C", 0.3333, 0.5, 0.1273], ["C", 0.5, 0.8333, 0.1273], ["C", 0.5, 0.3333, 0.1273], ["C", 0.6667, 0.6667, 0.1273], ["C", 0.8333, 0.0, 0.1273], ["C", 0.6667, 0.1667, 0.1273], ["C", 0.8333, 0.5, 0.1273], ["C", 0.0, 0.8333, 0.1273], ["C", 0.0, 0.3333, 0.1273], ["Si", 0.1667, 0.6667, 0.1698], ["Si", 0.3333, 0.0, 0.1698], ["Si", 0.1667, 0.1667, 0.1698], ["Si", 0.3333, 0.5, 0.1698], ["Si", 0.5, 0.8333, 0.1698], ["Si", 0.5, 0.3333, 0.1698], ["Si", 0.6667, 0.6667, 0.1698], ["Si", 0.8333, 0.0, 0.1698], ["Si", 0.6667, 0.1667, 0.1698], ["Si", 0.8333, 0.5, 0.1698], ["Si", 0.0, 0.8333, 0.1698], ["Si", 0.0, 0.3333, 0.1698], ["C", 1.0, 0.5, 0.1838], ["C", 0.1667, 0.8333, 0.1838], ["C", 0.0, 0.0, 0.1838], ["C", 0.1667, 0.3333, 0.1838], ["C", 0.3333, 0.6667, 0.1838], ["C", 0.3333, 0.1667, 0.1838], ["C", 0.5, 0.5, 0.1838], ["C", 0.6667, 0.8333, 0.1838], ["C", 0.5, 1.0, 0.1838], ["C", 0.6667, 0.3333, 0.1838], ["C", 0.8333, 0.6667, 0.1838], ["C", 0.8333, 0.1667, 0.1838], ["Si", 1.0, 0.5, 0.2263], ["Si", 0.1667, 0.8333, 0.2263], ["Si", 0.0, 0.0, 0.2263], ["Si", 0.1667, 0.3333, 0.2263], ["Si", 0.3333, 0.6667, 0.2263], ["Si", 0.3333, 0.1667, 0.2263], ["Si", 0.5, 0.5, 0.2263], ["Si", 0.6667, 0.8333, 0.2263], ["Si", 0.5, 1.0, 0.2263], ["Si", 0.6667, 0.3333, 0.2263], ["Si", 0.8333, 0.6667, 0.2263], ["Si", 0.8333, 0.1667, 0.2263], ["C", 0.1667, 0.6667, 0.2405], ["C", 0.3333, 0.0, 0.2405], ["C", 0.1667, 0.1667, 0.2405], ["C", 0.3333, 0.5, 0.2405], ["C", 0.5, 0.8333, 0.2405], ["C", 0.5, 0.3333, 0.2405], ["C", 0.6667, 0.6667, 0.2405], ["C", 0.8333, 0.0, 0.2405], ["C", 0.6667, 0.1667, 0.2405], ["C", 0.8333, 0.5, 0.2405], ["C", 0.0, 0.8333, 0.2405], ["C", 0.0, 0.3333, 0.2405], ["H", 0.1667, 0.6667, 0.2646], ["H", 0.3333, 0.0, 0.2646], ["H", 0.1667, 0.1667, 0.2646], ["H", 0.3333, 0.5, 0.2646], ["H", 0.5, 0.8333, 0.2646], ["H", 0.5, 0.3333, 0.2646], ["H", 0.6667, 0.6667, 0.2646], ["H", 0.8333, 0.0, 0.2646], ["H", 0.6667, 0.1667, 0.2646], ["H", 0.8333, 0.5, 0.2646], ["H", 0.0, 0.8333, 0.2646], ["H", 0.0, 0.3333, 0.2646], ["Ta", 0.5142, 0.1812, 0.7204], ["O", 0.8484, 0.3036, 0.7861], ["O", 0.839, 0.2055, 0.654], ["O", 0.1665, 0.8557, 0.6538], ["O", 0.9209, 0.4138, 0.9074], ["O", 0.1283, 0.6999, 0.905], ["O", 0.3335, 0.6617, 0.6515], ["Ta", 0.1367, 0.7668, 0.8092], ["O", 0.849, 0.2023, 0.8504], ["O", 0.3264, 0.4404, 0.7089], ["O", 0.1104, 0.5904, 0.7963], ["O", 0.8109, 0.5827, 0.8889], ["O", 0.5886, 0.0826, 0.8173], ["O", 0.3549, 0.4094, 0.8095], ["Ta", 0.9707, 0.5612, 0.8769], ["O", 0.8444, 0.8778, 0.7562], ["Ta", 0.7669, 0.2824, 0.8206], ["O", 0.4887, 0.8063, 0.915], ["O", 0.5982, 0.322, 0.8073], ["O", 0.3375, 0.022, 0.9121], ["Ta", 0.0414, 0.2906, 0.8649], ["O", 0.0397, 0.2558, 0.9063], ["O", 0.1365, 0.147, 0.7684], ["Ta", 0.5101, 0.1709, 0.9362], ["O", 0.6276, 0.1259, 0.9084], ["O", 0.423, 0.5114, 0.9054], ["Ta", 0.4816, 0.6446, 0.9372], ["O", 0.6321, 0.7219, 0.8122], ["O", 0.9761, 0.9989, 0.9643], ["Ta", 0.6034, 0.5095, 0.892], ["O", 0.3539, 0.0366, 0.7016], ["Ta", 0.509, 0.8394, 0.6762], ["O", 0.4778, 0.912, 0.8599], ["O", 0.1139, 0.4878, 0.8627], ["O", 0.6234, 0.9457, 0.7073], ["O", 0.6893, 0.3592, 0.6532], ["Ta", 0.1616, 0.1834, 0.8123], ["O", 0.3742, 0.6898, 0.7041], ["Ta", 0.6899, 0.9854, 0.7503], ["O", 0.1606, 0.2115, 0.8555], ["O", 0.5398, 0.5146, 0.7647], ["O", 0.7894, 0.975, 0.9128], ["O", 0.8794, 0.1065, 0.7335], ["O", 0.6993, 0.8999, 0.8569], ["Ta", 0.6179, 0.959, 0.892], ["O", 0.0499, 0.9062, 0.7147], ["O", 0.6605, 0.8189, 0.9635], ["O", 0.3559, 0.169, 0.9624], ["O", 0.3432, 0.6572, 0.9634], ["O", 0.6436, 0.8212, 0.6522], ["Ta", 0.2479, 0.5177, 0.8013], ["O", 0.1441, 0.3439, 0.9627], ["O", 0.5736, 0.0738, 0.7564], ["Ta", 0.2254, 0.4944, 0.6838], ["O", 0.3062, 0.1257, 0.8153], ["O", 0.3845, 0.6919, 0.8205], ["O", 0.543, 0.3299, 0.9082], ["O", 0.7015, 0.2233, 0.7063], ["Ta", 0.844, 0.8609, 0.9358], ["Ta", 0.5683, 0.8718, 0.8265], ["Ta", 0.4707, 0.5945, 0.7358], ["O", 0.4897, 0.9766, 0.6526], ["O", 0.3274, 0.9039, 0.796], ["O", 0.8118, 0.6621, 0.6521], ["O", 0.0843, 0.7395, 0.8491], ["O", 0.7836, 0.6251, 0.8016], ["O", 0.0254, 0.8268, 0.7899], ["Ta", 0.583, 0.5046, 0.8069], ["O", 0.6524, 0.3167, 0.963], ["Ta", 0.9836, 0.3342, 0.9397], ["Ta", 0.8381, 0.8339, 0.7963], ["O", 0.4245, 0.1931, 0.7575], ["O", 0.1819, 0.3629, 0.6519], ["Ta", 0.1709, 0.0086, 0.6791], ["O", 0.3177, 0.1583, 0.6527], ["O", 0.5685, 0.4946, 0.8511], ["O", 0.9772, 0.0071, 0.817], ["O", 0.1482, 0.1633, 0.7022], ["Ta", 0.8586, 0.3615, 0.6818], ["Ta", 0.1644, 0.8668, 0.9235], ["O", 0.5026, 0.0212, 0.9635], ["O", 0.8403, 0.1865, 0.9634], ["Ta", 0.0305, 0.0572, 0.7336], ["O", 0.6738, 0.6892, 0.9167], ["O", 0.5172, 0.4993, 0.6522], ["O", 0.8415, 0.7054, 0.9629], ["O", 0.0192, 0.0001, 0.6532], ["O", 0.0434, 0.416, 0.7021], ["O", 0.4992, 0.515, 0.9649], ["O", 0.0054, 0.4953, 0.9636], ["O", 0.0912, 0.3254, 0.8135], ["O", 0.0067, 0.8868, 0.9119], ["Ta", 0.6713, 0.5276, 0.6807], ["O", 0.1669, 0.8383, 0.9645], ["O", 0.6251, 0.6408, 0.707], ["O", 0.5366, 0.3499, 0.7046], ["O", 0.827, 0.5094, 0.6982], ["O", 0.5509, 0.7823, 0.7529], ["O", 0.2934, 0.5337, 0.7618], ["Ta", 0.4497, 0.1121, 0.7929], ["O", 0.003, 0.5025, 0.6517], ["O", 0.7214, 0.968, 0.7935], ["O", 0.8601, 0.4599, 0.8422]]}, "structure_after_r2scan": {"lattice_angstrom": [[9.228, 5.328, 0.0], [-9.228, 5.328, 0.0], [0.0, 0.0, 44.497]], "sites_fractional": [["Si", 0.9988, 0.4998, 0.6154], ["Si", 0.164, 0.8331, 0.6162], ["Si", 0.0001, 0.9985, 0.6164], ["Si", 0.1665, 0.334, 0.6149], ["Si", 0.3294, 0.662, 0.6138], ["Si", 0.3306, 0.165, 0.6162], ["Si", 0.5003, 0.4973, 0.6155], ["Si", 0.6626, 0.8293, 0.6152], ["Si", 0.4956, 0.996, 0.6152], ["Si", 0.6676, 0.3345, 0.616], ["Si", 0.8296, 0.6652, 0.6158], ["Si", 0.833, 0.171, 0.6174], ["C", 0.165, 0.667, 0.6019], ["C", 0.3314, 0.9987, 0.6018], ["C", 0.1649, 0.1665, 0.6018], ["C", 0.334, 0.4983, 0.6012], ["C", 0.4973, 0.8307, 0.601], ["C", 0.4989, 0.3305, 0.6021], ["C", 0.6646, 0.6658, 0.6012], ["C", 0.8317, 0.0004, 0.604], ["C", 0.664, 0.165, 0.6027], ["C", 0.8328, 0.5003, 0.6014], ["C", 0.9972, 0.8313, 0.6019], ["C", 0.9993, 0.333, 0.6015], ["Si", 0.166, 0.6669, 0.5593], ["Si", 0.333, 0.9998, 0.5594], ["Si", 0.1663, 0.1666, 0.5595], ["Si", 0.3338, 0.4996, 0.559], ["Si", 0.4994, 0.8327, 0.5589], ["Si", 0.4998, 0.3325, 0.5596], ["Si", 0.6663, 0.6664, 0.5591], ["Si", 0.8333, 0.0004, 0.5601], ["Si", 0.6661, 0.1665, 0.5597], ["Si", 0.8333, 0.5002, 0.5593], ["Si", 0.9994, 0.8327, 0.5595], ["Si", 0.9996, 0.3329, 0.5593], ["C", 0.1667, 0.5, 0.5453], ["C", 0.3333, 0.8333, 0.5453], ["C", 0.1667, 1.0, 0.5453], ["C", 0.3333, 0.3333, 0.5453], ["C", 0.5, 0.6667, 0.5453], ["C", 0.5, 0.1667, 0.5453], ["C", 0.6667, 0.5, 0.5453], ["C", 0.8333, 0.8333, 0.5453], ["C", 0.6667, 1.0, 0.5453], ["C", 0.8333, 0.3333, 0.5453], ["C", 0.0, 0.6667, 0.5453], ["C", 0.0, 0.1667, 0.5453], ["Si", 0.1667, 0.5, 0.5027], ["Si", 0.3333, 0.8333, 0.5027], ["Si", 0.1667, 1.0, 0.5027], ["Si", 0.3333, 0.3333, 0.5027], ["Si", 0.5, 0.6667, 0.5027], ["Si", 0.5, 0.1667, 0.5027], ["Si", 0.6667, 0.5, 0.5027], ["Si", 0.8333, 0.8333, 0.5027], ["Si", 0.6667, 1.0, 0.5027], ["Si", 0.8333, 0.3333, 0.5027], ["Si", 0.0, 0.6667, 0.5027], ["Si", 0.0, 0.1667, 0.5027], ["C", 0.1667, 0.6667, 0.4885], ["C", 0.3333, 0.0, 0.4885], ["C", 0.1667, 0.1667, 0.4885], ["C", 0.3333, 0.5, 0.4885], ["C", 0.5, 0.8333, 0.4885], ["C", 0.5, 0.3333, 0.4885], ["C", 0.6667, 0.6667, 0.4885], ["C", 0.8333, 0.0, 0.4885], ["C", 0.6667, 0.1667, 0.4885], ["C", 0.8333, 0.5, 0.4885], ["C", 0.0, 0.8333, 0.4885], ["C", 0.0, 0.3333, 0.4885], ["Si", 0.1667, 0.6667, 0.4461], ["Si", 0.3333, 0.0, 0.4461], ["Si", 0.1667, 0.1667, 0.4461], ["Si", 0.3333, 0.5, 0.4461], ["Si", 0.5, 0.8333, 0.4461], ["Si", 0.5, 0.3333, 0.4461], ["Si", 0.6667, 0.6667, 0.4461], ["Si", 0.8333, 0.0, 0.4461], ["Si", 0.6667, 0.1667, 0.4461], ["Si", 0.8333, 0.5, 0.4461], ["Si", 0.0, 0.8333, 0.4461], ["Si", 0.0, 0.3333, 0.4461], ["C", 1.0, 0.5, 0.4321], ["C", 0.1667, 0.8333, 0.4321], ["C", 0.0, 0.0, 0.4321], ["C", 0.1667, 0.3333, 0.4321], ["C", 0.3333, 0.6667, 0.4321], ["C", 0.3333, 0.1667, 0.4321], ["C", 0.5, 0.5, 0.4321], ["C", 0.6667, 0.8333, 0.4321], ["C", 0.5, 1.0, 0.4321], ["C", 0.6667, 0.3333, 0.4321], ["C", 0.8333, 0.6667, 0.4321], ["C", 0.8333, 0.1667, 0.4321], ["Si", 1.0, 0.5, 0.3895], ["Si", 0.1667, 0.8333, 0.3895], ["Si", 0.0, 0.0, 0.3895], ["Si", 0.1667, 0.3333, 0.3895], ["Si", 0.3333, 0.6667, 0.3895], ["Si", 0.3333, 0.1667, 0.3895], ["Si", 0.5, 0.5, 0.3895], ["Si", 0.6667, 0.8333, 0.3895], ["Si", 0.5, 1.0, 0.3895], ["Si", 0.6667, 0.3333, 0.3895], ["Si", 0.8333, 0.6667, 0.3895], ["Si", 0.8333, 0.1667, 0.3895], ["C", 0.1667, 0.6667, 0.3754], ["C", 0.3333, 0.0, 0.3754], ["C", 0.1667, 0.1667, 0.3754], ["C", 0.3333, 0.5, 0.3754], ["C", 0.5, 0.8333, 0.3754], ["C", 0.5, 0.3333, 0.3754], ["C", 0.6667, 0.6667, 0.3754], ["C", 0.8333, 0.0, 0.3754], ["C", 0.6667, 0.1667, 0.3754], ["C", 0.8333, 0.5, 0.3754], ["C", 0.0, 0.8333, 0.3754], ["C", 0.0, 0.3333, 0.3754], ["H", 0.1667, 0.6667, 0.3513], ["H", 0.3333, 0.0, 0.3513], ["H", 0.1667, 0.1667, 0.3513], ["H", 0.3333, 0.5, 0.3513], ["H", 0.5, 0.8333, 0.3513], ["H", 0.5, 0.3333, 0.3513], ["H", 0.6667, 0.6667, 0.3513], ["H", 0.8333, 0.0, 0.3513], ["H", 0.6667, 0.1667, 0.3513], ["H", 0.8333, 0.5, 0.3513], ["H", 0.0, 0.8333, 0.3513], ["H", 0.0, 0.3333, 0.3513], ["Si", 0.0011, 0.5, 0.9996], ["Si", 0.1684, 0.8344, 0.0012], ["Si", 0.9999, 0.0015, 0.0007], ["Si", 0.1672, 0.3356, 0.0008], ["Si", 0.3353, 0.6649, 0.9999], ["Si", 0.3379, 0.1672, 0.9988], ["Si", 0.5022, 0.5007, 0.0014], ["Si", 0.6664, 0.8311, 0.0004], ["Si", 0.5011, 0.001, 0.0002], ["Si", 0.6669, 0.3324, 0.9995], ["Si", 0.8358, 0.6726, 0.9989], ["Si", 0.8337, 0.1675, 0.0012], ["C", 0.1682, 0.6663, 0.0134], ["C", 0.3345, 0.0004, 0.0144], ["C", 0.1695, 0.1681, 0.0127], ["C", 0.334, 0.4995, 0.0147], ["C", 0.5006, 0.8335, 0.0136], ["C", 0.5017, 0.3337, 0.014], ["C", 0.6687, 0.6674, 0.0148], ["C", 0.8322, 0.9999, 0.0142], ["C", 0.6679, 0.1673, 0.0144], ["C", 0.8344, 0.5024, 0.0122], ["C", 0.0025, 0.8358, 0.0144], ["C", 0.0001, 0.334, 0.015], ["Si", 0.1669, 0.6662, 0.0563], ["Si", 0.3335, 0.0003, 0.0565], ["Si", 0.1676, 0.1669, 0.0561], ["Si", 0.3332, 0.4998, 0.0568], ["Si", 0.5, 0.8333, 0.0564], ["Si", 0.5002, 0.3331, 0.0564], ["Si", 0.6673, 0.6667, 0.0567], ["Si", 0.8326, 0.9997, 0.0567], ["Si", 0.6668, 0.1667, 0.0566], ["Si", 0.8332, 0.5005, 0.0558], ["Si", 0.0002, 0.8337, 0.0566], ["Si", 0.9998, 0.3335, 0.0569], ["C", 0.1667, 0.5, 0.0706], ["C", 0.3333, 0.8333, 0.0706], ["C", 0.1667, 1.0, 0.0706], ["C", 0.3333, 0.3333, 0.0706], ["C", 0.5, 0.6667, 0.0706], ["C", 0.5, 0.1667, 0.0706], ["C", 0.6667, 0.5, 0.0706], ["C", 0.8333, 0.8333, 0.0706], ["C", 0.6667, 1.0, 0.0706], ["C", 0.8333, 0.3333, 0.0706], ["C", 0.0, 0.6667, 0.0706], ["C", 0.0, 0.1667, 0.0706], ["Si", 0.1667, 0.5, 0.1132], ["Si", 0.3333, 0.8333, 0.1132], ["Si", 0.1667, 1.0, 0.1132], ["Si", 0.3333, 0.3333, 0.1132], ["Si", 0.5, 0.6667, 0.1132], ["Si", 0.5, 0.1667, 0.1132], ["Si", 0.6667, 0.5, 0.1132], ["Si", 0.8333, 0.8333, 0.1132], ["Si", 0.6667, 1.0, 0.1132], ["Si", 0.8333, 0.3333, 0.1132], ["Si", 0.0, 0.6667, 0.1132], ["Si", 0.0, 0.1667, 0.1132], ["C", 0.1667, 0.6667, 0.1273], ["C", 0.3333, 0.0, 0.1273], ["C", 0.1667, 0.1667, 0.1273], ["C", 0.3333, 0.5, 0.1273], ["C", 0.5, 0.8333, 0.1273], ["C", 0.5, 0.3333, 0.1273], ["C", 0.6667, 0.6667, 0.1273], ["C", 0.8333, 0.0, 0.1273], ["C", 0.6667, 0.1667, 0.1273], ["C", 0.8333, 0.5, 0.1273], ["C", 0.0, 0.8333, 0.1273], ["C", 0.0, 0.3333, 0.1273], ["Si", 0.1667, 0.6667, 0.1698], ["Si", 0.3333, 0.0, 0.1698], ["Si", 0.1667, 0.1667, 0.1698], ["Si", 0.3333, 0.5, 0.1698], ["Si", 0.5, 0.8333, 0.1698], ["Si", 0.5, 0.3333, 0.1698], ["Si", 0.6667, 0.6667, 0.1698], ["Si", 0.8333, 0.0, 0.1698], ["Si", 0.6667, 0.1667, 0.1698], ["Si", 0.8333, 0.5, 0.1698], ["Si", 0.0, 0.8333, 0.1698], ["Si", 0.0, 0.3333, 0.1698], ["C", 1.0, 0.5, 0.1838], ["C", 0.1667, 0.8333, 0.1838], ["C", 0.0, 0.0, 0.1838], ["C", 0.1667, 0.3333, 0.1838], ["C", 0.3333, 0.6667, 0.1838], ["C", 0.3333, 0.1667, 0.1838], ["C", 0.5, 0.5, 0.1838], ["C", 0.6667, 0.8333, 0.1838], ["C", 0.5, 1.0, 0.1838], ["C", 0.6667, 0.3333, 0.1838], ["C", 0.8333, 0.6667, 0.1838], ["C", 0.8333, 0.1667, 0.1838], ["Si", 1.0, 0.5, 0.2263], ["Si", 0.1667, 0.8333, 0.2263], ["Si", 0.0, 0.0, 0.2263], ["Si", 0.1667, 0.3333, 0.2263], ["Si", 0.3333, 0.6667, 0.2263], ["Si", 0.3333, 0.1667, 0.2263], ["Si", 0.5, 0.5, 0.2263], ["Si", 0.6667, 0.8333, 0.2263], ["Si", 0.5, 1.0, 0.2263], ["Si", 0.6667, 0.3333, 0.2263], ["Si", 0.8333, 0.6667, 0.2263], ["Si", 0.8333, 0.1667, 0.2263], ["C", 0.1667, 0.6667, 0.2405], ["C", 0.3333, 0.0, 0.2405], ["C", 0.1667, 0.1667, 0.2405], ["C", 0.3333, 0.5, 0.2405], ["C", 0.5, 0.8333, 0.2405], ["C", 0.5, 0.3333, 0.2405], ["C", 0.6667, 0.6667, 0.2405], ["C", 0.8333, 0.0, 0.2405], ["C", 0.6667, 0.1667, 0.2405], ["C", 0.8333, 0.5, 0.2405], ["C", 0.0, 0.8333, 0.2405], ["C", 0.0, 0.3333, 0.2405], ["H", 0.1667, 0.6667, 0.2646], ["H", 0.3333, 0.0, 0.2646], ["H", 0.1667, 0.1667, 0.2646], ["H", 0.3333, 0.5, 0.2646], ["H", 0.5, 0.8333, 0.2646], ["H", 0.5, 0.3333, 0.2646], ["H", 0.6667, 0.6667, 0.2646], ["H", 0.8333, 0.0, 0.2646], ["H", 0.6667, 0.1667, 0.2646], ["H", 0.8333, 0.5, 0.2646], ["H", 0.0, 0.8333, 0.2646], ["H", 0.0, 0.3333, 0.2646], ["Ta", 0.5077, 0.1691, 0.72], ["O", 0.8375, 0.2832, 0.7891], ["O", 0.8349, 0.1985, 0.6537], ["O", 0.1632, 0.8468, 0.6531], ["O", 0.9457, 0.3921, 0.9021], ["O", 0.1328, 0.6842, 0.9043], ["O", 0.3277, 0.6553, 0.6513], ["Ta", 0.1295, 0.7497, 0.8077], ["O", 0.8285, 0.178, 0.8538], ["O", 0.3132, 0.4249, 0.7091], ["O", 0.0954, 0.5724, 0.7947], ["O", 0.8209, 0.5693, 0.8918], ["O", 0.5738, 0.0638, 0.8164], ["O", 0.3639, 0.4297, 0.8149], ["Ta", 0.9729, 0.5533, 0.8757], ["O", 0.8275, 0.8479, 0.7547], ["Ta", 0.7499, 0.2621, 0.8226], ["O", 0.4974, 0.8062, 0.9147], ["O", 0.5861, 0.3044, 0.8085], ["O", 0.3408, 0.0115, 0.9124], ["Ta", 0.0211, 0.2753, 0.8703], ["O", 0.0607, 0.244, 0.9102], ["O", 0.1167, 0.0995, 0.7681], ["Ta", 0.5117, 0.1632, 0.9368], ["O", 0.6354, 0.1228, 0.91], ["O", 0.4313, 0.5115, 0.9057], ["Ta", 0.4897, 0.646, 0.9375], ["O", 0.6154, 0.7, 0.8114], ["O", 0.9804, 0.9976, 0.9641], ["Ta", 0.6076, 0.5028, 0.8932], ["O", 0.3465, 0.0228, 0.7015], ["Ta", 0.499, 0.8289, 0.6755], ["O", 0.484, 0.9179, 0.8609], ["O", 0.1124, 0.462, 0.8547], ["O", 0.6078, 0.9342, 0.7073], ["O", 0.686, 0.3524, 0.6529], ["Ta", 0.1256, 0.1429, 0.8115], ["O", 0.3653, 0.6748, 0.704], ["Ta", 0.6753, 0.9684, 0.75], ["O", 0.1233, 0.1919, 0.8538], ["O", 0.5221, 0.4896, 0.765], ["O", 0.8008, 0.9716, 0.9111], ["O", 0.8653, 0.0824, 0.7334], ["O", 0.683, 0.8692, 0.857], ["Ta", 0.6257, 0.958, 0.8914], ["O", 0.0358, 0.8836, 0.7118], ["O", 0.6655, 0.8179, 0.9631], ["O", 0.3581, 0.1649, 0.9624], ["O", 0.3481, 0.6557, 0.9631], ["O", 0.6388, 0.816, 0.6525], ["Ta", 0.2325, 0.4998, 0.803], ["O", 0.1531, 0.3424, 0.9639], ["O", 0.5634, 0.0612, 0.7562], ["Ta", 0.2162, 0.4848, 0.6837], ["O", 0.2933, 0.1186, 0.8145], ["O", 0.368, 0.6928, 0.8204], ["O", 0.543, 0.3207, 0.9083], ["O", 0.6975, 0.2143, 0.7066], ["Ta", 0.8522, 0.8585, 0.9357], ["Ta", 0.557, 0.8573, 0.8267], ["Ta", 0.4575, 0.5747, 0.7361], ["O", 0.4854, 0.9699, 0.6523], ["O", 0.3125, 0.8952, 0.7932], ["O", 0.8071, 0.6553, 0.6523], ["O", 0.0812, 0.7232, 0.8485], ["O", 0.769, 0.6041, 0.7993], ["O", 0.0118, 0.8043, 0.79], ["Ta", 0.5667, 0.4877, 0.8078], ["O", 0.6549, 0.3121, 0.9629], ["Ta", 0.9945, 0.3251, 0.941], ["Ta", 0.8184, 0.8047, 0.7947], ["O", 0.4195, 0.1851, 0.7569], ["O", 0.1772, 0.3548, 0.6518], ["Ta", 0.1663, 0.9979, 0.6782], ["O", 0.3143, 0.1506, 0.6526], ["O", 0.585, 0.4893, 0.8525], ["O", 0.9502, 0.9717, 0.8185], ["O", 0.1413, 0.1465, 0.7033], ["Ta", 0.8525, 0.3526, 0.6815], ["Ta", 0.1688, 0.8529, 0.9229], ["O", 0.504, 0.0143, 0.9637], ["O", 0.8452, 0.1793, 0.9635], ["Ta", 0.0143, 0.029, 0.7324], ["O", 0.6822, 0.6853, 0.9168], ["O", 0.5122, 0.4931, 0.6521], ["O", 0.8446, 0.7025, 0.9629], ["O", 0.0167, 0.995, 0.6528], ["O", 0.0344, 0.4037, 0.7024], ["O", 0.5035, 0.5131, 0.9649], ["O", 0.004, 0.487, 0.9625], ["O", 0.0883, 0.295, 0.8027], ["O", 0.0116, 0.8752, 0.9121], ["Ta", 0.6656, 0.5177, 0.6803], ["O", 0.1681, 0.8316, 0.9641], ["O", 0.6154, 0.6231, 0.7077], ["O", 0.5288, 0.3349, 0.703], ["O", 0.8209, 0.5002, 0.6983], ["O", 0.5409, 0.7652, 0.7521], ["O", 0.29, 0.5238, 0.764], ["Ta", 0.4374, 0.1012, 0.7923], ["O", 0.0007, 0.4964, 0.6519], ["O", 0.7074, 0.9477, 0.7931], ["O", 0.8493, 0.4426, 0.8434]]}, "definitions": "The barrier for holes is the channel's valence edge less the insulator's, and that for electrons is the insulator's conduction edge less the channel's. By our own rule, the glass's valence edge passes over one filled level for every 20 anions, which in oxides usually puts it 0.2 to 0.7 eV under the highest, and with nitrogen can put it further. Its conduction edge passes over up to as many empty levels that are spread over fewer than ten atoms.", "notes_on_the_results": {"known_limit": "Against 12 measured cases on GaN and SiC, ten of this method's conduction edges were within about 0.8 eV, as often high as low. MgO's was about 3 eV too low, and that of an oxide of Al and Ti 1.5 eV too high. So a change in the barrier for electrons between insulators was no better than predicting none. "}, "run_times": ["r²SCAN and HSE06 on the channel's crystal (8 atoms): 8 s on 16 vCPUs (Intel Xeon).", "melt, quench and vibrations of the glass with PET-MAD, 6 runs (98 atoms): 900 to 1,981 s each on 4 vCPUs (AMD EPYC, Intel Xeon).", "r²SCAN relaxation of the glass in the DFT code, 6 runs (98 atoms): 135 to 507 s each on 16 vCPUs (AMD EPYC, Intel Xeon).", "levels of the glass in the DFT code, once with HSE06 and twice with dielectric-dependent PBE0, 6 runs (98 atoms): 205 to 414 s each on 16 vCPUs (AMD EPYC).", "melt and quench of the insulator on the channel with PET-MAD, 10 runs (271 atoms): 639 to 1,954 s each on 16 vCPUs (AMD EPYC, Intel Xeon).", "r²SCAN relaxation of the stack in the DFT code, 10 runs (367 atoms): 179 to 504 s each on 16 vCPUs (AMD EPYC, Intel Xeon)."]}